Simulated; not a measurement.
{"property": "XPS core-level shifts at a defect", "host": "zinc-blende GaAs", "formula": "GaAs", "space_group": "F-43m", "defect": "Te on a site of As next to a vacancy of Ga", "symbol": "Te_As–v_Ga(-2)", "charge": -2, "series": ["Core-level shifts of Te in zinc-blende GaAs", "Core-level shifts of the host's atoms around a guest on a site of As next to a vacancy of Ga in zinc-blende GaAs"], "method": "Every value is calculated by DFT, and not measured, in the plane-wave PAW program VASP 6.6.1. The cell has 216 sites, on a lattice from r²SCAN in our DFT code, with one mean-value k-point, a cutoff of 410 eV, a finer grid for the density than usual and the PAW files As_GW, Ga_GW and Te_GW. The Ga that gets a hole has Ga_d_GW instead, whose d shell is in the valence, both with the hole and without, but not in the relaxation or the table of atoms. The start is the lowest state of this charge in an earlier search of many sites, shapes and spins, in r²SCAN and HSE06. Its relaxation is in the meta-GGA r²SCAN, as a closed shell. That state's bonds, charges and core levels are used to choose at most three atoms, within 5.5 Å of the defect. On that structure, r²SCAN, the screened hybrid HSE06 and the GGA PBEsol give each one's binding energy as the difference of two total energies (ΔSCF), without and with a whole core hole. Its electron leaves the cell, the valence electrons relax, and the atoms and the other core electrons are held. The hole has no spin, and there is no spin–orbit coupling. Such an energy holds a constant of the PAW file, so only its shift is given, from a reference in the same supercell. Our own code aligns each cell with the perfect one by its far atoms' core levels, and takes out the potential of a charged defect's images, as Kumagai and Oba's point charges (Phys. Rev. B 89, 195205) in the crystal's calculated static permittivity. Bader charges are from critic2, with the smooth valence density summed in the whole density's basins, so they can differ from all-electron ones. The warm-ups start from neutral atoms' density, which in a charged cell draws a harmless warning from VASP's mixer (BRMIX).", "definitions": "A positive shift is to a higher binding energy. It's that between two peaks of one sample, with one Fermi level, in the limit of few defects. A defect that moves the Fermi level also moves all the peaks together, which isn't counted. A charged defect's own potential is counted, with no screening by free carriers or by a nearby defect of the other sign. The initial-state part is from the Kohn–Sham core level in the ground state, and the screening part is the rest, which is negative where the electrons screen the hole better than at the reference. The final state is the one that an SCF with a closed shell reached, and there are no satellites, widths or intensities. Few atoms lie beside a dilute defect, so a shift doesn't show that its peak could be seen. A small v is a vacancy.", "lab_check": "This method missed its lab check, whose mark was a mean miss of 25%. On 36 shifts of a host's atom with one or two known bonds changed, r²SCAN's mean miss was 0.63 eV, or 56% of the measured shifts' mean size (59% in HSE06 and 52% in PBEsol). Of the 34 that were measured at 0.3 eV or more, it gave 33 the right sign and 1 almost no shift, but it gave the smaller shift of Si–H in silicon the wrong sign. All are lines of O, C, Si, Ge or As, so no metal's line was checked, and none was measured at a lone defect in a bulk crystal. They are of the same bond at a surface, at an interface or in a film, where its strain, screening and charge differ. Our shift was too large in 13 of the 14 where our defect was charged (mostly O–H), and too small in 15 of the 22 where it was neutral. On 6 shifts between two forms of a guest, mostly in heavily doped or implanted samples, r²SCAN's mean miss was 2.55 eV (89%), with every sign right. Most of that miss is from two shifts in SiO₂ between forms of opposite charge, which it made about 2.5 times too large.", "known_error": "In our tests in r²SCAN, a cell about twice as large moved 35 shifts at 16 charged defects by a mean 0.02 eV (1.5% of their mean size) and at most 0.08, and 12 shifts at 6 neutral ones by a mean 0.04 eV (6%) and at most 0.15, at a deep defect in silicon. A cutoff of 600 eV with harder PAW files for the light elements moved 20 shifts by a mean 0.01 eV (0.7%). Like atoms' core levels in the perfect cells differ by up to 0.04 eV, and mostly by under 0.01, so a shift of under 0.1 eV means little. Searching 61 defects again, with three times the random moves, found a lower state at 7 of their 183 stable charges (4%).", "notes": ["With one k-point, atoms that should be alike beside a deep defect in silicon can differ in their places and shifts, and the most shifted of them is the one given. This host's narrow gap probably gives it the same error.", "This PAW file for As freezes the shallow 3d shell that holds the hole, which can put its shifts off, above all beside O or F. "], "lines": [{"line": "Te 3d", "atom": "Te1", "which": "the defect's own Te", "neighbours_in_r²SCAN": "3 Ga at 2.63 Å", "Bader_charge_in_r²SCAN_e": -0.39, "against": "the line of Te_As(+1) in the same crystal", "shift_eV": {"r²SCAN": -1.17, "HSE06": -1.18, "PBEsol": -1.07}, "agreement_between_methods": "The three methods agree on the sign. They span 0.11 eV, or 10% of their mean size.", "parts_in_r²SCAN_eV": {"initial_state": -1.2, "screening": 0.03}, "alignment_and_images_included_in_r²SCAN_eV": -0.55, "reference_sites_in_r²SCAN": [{"neighbours": "4 Ga at 2.68 Å", "Bader_charge_e": -0.49}]}, {"line": "Ga 2p", "atom": "Ga7", "which": "the Ga whose bonds the defect changes most, or one of several such, which is on or near a site of its own, 2.6 Å from the nearest part of the defect", "neighbours_in_r²SCAN": "3 As at 2.44 to 2.45 Å and 1 Te at 2.63 Å", "Bader_charge_in_r²SCAN_e": 0.63, "against": "the line of Ga in the perfect crystal", "shift_eV": {"r²SCAN": -0.31, "HSE06": -0.31, "PBEsol": -0.3}, "agreement_between_methods": "The three methods agree on the sign. They span 0.01 eV, or 3% of their mean size.", "parts_in_r²SCAN_eV": {"initial_state": -0.29, "screening": -0.02}, "alignment_and_images_included_in_r²SCAN_eV": -0.33, "reference_sites_in_r²SCAN": [{"neighbours": "4 As at 2.45 Å", "Bader_charge_e": 0.67}]}, {"line": "As 3d", "atom": "As4", "which": "the As whose bonds the defect changes most, or one of several such, which is on or near a site of its own, 2.2 Å from the nearest part of the defect", "neighbours_in_r²SCAN": "3 Ga at 2.42 Å", "Bader_charge_in_r²SCAN_e": -0.54, "against": "the line of As in the perfect crystal", "shift_eV": {"r²SCAN": -1.14, "HSE06": -1.16, "PBEsol": -1.03}, "agreement_between_methods": "The three methods agree on the sign. They span 0.13 eV, or 12% of their mean size.", "parts_in_r²SCAN_eV": {"initial_state": -1.13, "screening": -0.01}, "alignment_and_images_included_in_r²SCAN_eV": -0.34, "reference_sites_in_r²SCAN": [{"neighbours": "4 Ga at 2.45 Å", "Bader_charge_e": -0.67}]}], "structure_in_r²SCAN": {"shape": "One Te lies on a 4-fold site of As, with 3 Ga at 2.63 Å. A 4-fold site of Ga is empty, 2.21 Å from the Te.", "largest_force_eV_per_Å": 0.03, "triplet_above_the_closed_shell_at_this_structure_and_k_point_eV": 1.36, "nearest_and_most_shifted_atoms": {"columns": "atom, x, y and z (Å from the defect's middle), Bader charge (e), and initial-state shift (eV; As 3d, Ga 2p and Te 3d) from its own site in the perfect crystal, or for one of the defect's own atoms from its reference. The initial-state shifts of Ga are rough here, with the d shell frozen, which has moved them by up to 0.6 eV, or more than their size", "rows": ["Te1 0.638 -0.637 -0.642 -0.39 -1.20", "As2 -1.903 1.903 -0.615 -0.53 -1.09", "As3 -1.919 -0.627 1.911 -0.53 -1.13", "As4 0.627 1.919 1.911 -0.54 -1.13", "Ga5 2.247 0.692 -2.243 +0.64 -0.27", "Ga6 -0.692 -2.247 -2.243 +0.64 -0.27", "Ga7 2.243 -2.243 0.692 +0.63 -0.28", "Ga8 -0.733 3.411 -2.103 +0.63 -0.58", "Ga9 -3.411 0.733 -2.103 +0.63 -0.58", "Ga10 -0.741 -2.110 3.417 +0.63 -0.58", "Ga11 2.110 0.741 3.416 +0.63 -0.58", "Ga12 -3.399 3.399 0.568 +0.64 -0.61", "Ga13 -0.556 3.405 3.409 +0.64 -0.62", "Ga14 -3.404 0.557 3.410 +0.64 -0.62", "Ga15 -3.419 -2.117 0.742 +0.63 -0.59", "Ga16 2.117 3.419 0.742 +0.63 -0.59"]}, "references": {"Te_As(+1)": "One Te lies on a 4-fold site of As, with 4 Ga at 2.68 Å."}, "primitive_cell_Å": ["2.8340 -2.8341 0.0000", "-2.8340 0.0000 -2.8340", "2.8340 2.8341 0.0000"], "supercell_matrix": [[3, 6, 3], [3, 0, 3], [3, 0, -3]], "nearest_image_Å": 17}, "run_times": ["r²SCAN relaxation in VASP, with core levels and a triplet's single point, 2 runs (215 to 216 atoms): 887 to 1,930 s each on 16 vCPUs (AMD EPYC).", "r²SCAN relaxation of the perfect cell in VASP, with core levels (216 atoms): 655 s on 16 vCPUs (AMD EPYC).", "r²SCAN single point in VASP, and its Bader charges in critic2, 3 runs (215 to 216 atoms): 630 to 988 s each on 16 vCPUs (AMD EPYC, Intel Xeon).", "r²SCAN single points without a core hole and with each, in VASP, from a semilocal warm-up, 5 runs (215 to 216 atoms): 730 to 1,484 s each on 16 vCPUs (AMD EPYC, Intel Xeon).", "HSE06 single point without a core hole, in VASP, from a semilocal warm-up, 5 runs (215 to 216 atoms): 1,531 to 2,547 s each on 16 vCPUs (AMD EPYC, Intel Xeon).", "HSE06 single point with a core hole, in VASP, from a semilocal warm-up, 6 runs (215 to 216 atoms): 1,613 to 4,047 s each on 16 vCPUs (AMD EPYC, Intel Xeon).", "PBEsol single points without a core hole and with each, in VASP, from a semilocal warm-up, 5 runs (215 to 216 atoms): 411 to 642 s each on 16 vCPUs (AMD EPYC).", "PBEsol single point without a core hole, in VASP, from a semilocal warm-up (216 atoms): 140 s on 16 vCPUs (Intel Xeon)."]}